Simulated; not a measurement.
{"formula": "HgPdP2O7", "space_group": "C2/c", "property": "Seebeck coefficient against doping and temperature", "of": {"carriers": "holes"}, "method": {"name": "Boltzmann equation at a constant relaxation time, on HSE06's bands with spin–orbit coupling, as our own script fitted them to its levels and r²SCAN's", "program": "The DFT code and BoltzTraP2 26.3.1", "known_error": "In our only tests with gaps over 1 eV in r²SCAN, on three oxides and TiCoSb, whose gaps reach 2.2 eV, it fell short of all 14 measured coefficients, typically by a third. Our checks add no k-points between the lines that a note describes, so a value can occasionally be off by several times what they show, above all where many bands cross near an edge, as in a supercell."}, "notes": ["Each mass is that of one parabolic band with as many holes and the same conductivity or Seebeck coefficient.", "While one sign of carrier conducts, the coefficient depends on how the relaxation time changes with energy, and not on its length. The second set of values has scattering in proportion to the density of states, which in doped crystals missed measurements by more, nearly always falling short, and sometimes had the wrong sign.", "Doping only moves the Fermi level in the static crystal's bands, which is crude at 10²¹ per cm³. Phonon drag and polarons are left out, and whether the crystal can be so doped or so heated isn't calculated.", "The remaining notes are on the crystal's structure and ground state.", "In our tests on compounds of Rh, Ir, Pd, Pt or Au with oxygen or a halogen, the gap in r²SCAN was typically 30 to 50% narrower than HSE06's, which may itself be too wide."], "caution": "Some of these results are doubtful; see the notes after them.", "values": {"net_doping_per_cm3": [1e+18, 1e+19, 1e+20, 1e+21], "seebeck_coefficient_microvolt_per_K": {"300 K": [739, 541, 344, 155], "600 K": [797, 599, 400, 202], "900 K": [823, 624, 426, 226]}, "seebeck_coefficient_with_scattering_by_density_of_states_microvolt_per_K": {"300 K": [659, 461, 270, 120], "600 K": [758, 559, 362, 170], "900 K": [797, 598, 400, 203]}, "seebeck_coefficient_by_axis_microvolt_per_K": {"best conducting": {"300 K": [755, 557, 359, 165], "600 K": [803, 605, 406, 206], "900 K": [826, 627, 428, 228]}, "second": {"300 K": [680, 481, 284, 93], "600 K": [766, 567, 370, 179], "900 K": [810, 612, 414, 218]}, "third": {"300 K": [656, 458, 261, 64], "600 K": [730, 531, 333, 136], "900 K": [777, 579, 381, null]}}, "conductivity_over_relaxation_time_1e18_per_ohm_m_s": {"300 K": [0.0054, 0.054, 0.53, 4.7], "600 K": [0.0037, 0.037, 0.37, 3.4], "900 K": [0.0027, 0.027, 0.27, 2.5]}, "conductivity_over_relaxation_time_by_axis_1e18_per_ohm_m_s": {"best conducting": {"300 K": [0.013, 0.13, 1.3, 12], "600 K": [0.0098, 0.098, 0.97, 9.2], "900 K": [0.0072, 0.072, 0.72, 6.8]}, "second": {"300 K": [0.0018, 0.017, 0.17, 1.1], "600 K": [0.00081, 0.0081, 0.08, 0.66], "900 K": [0.00053, 0.0053, 0.053, 0.47]}, "third": {"300 K": [0.0013, 0.013, 0.12, 0.68], "600 K": [0.00047, 0.0047, 0.046, 0.34], "900 K": [0.00026, 0.0026, 0.026, null]}}, "fermi_level_below_the_valence_band_top_eV": {"300 K": [-0.16, -0.1, -0.04, 0.04], "600 K": [-0.38, -0.26, -0.14, -0.01], "900 K": [-0.61, -0.44, -0.26, -0.07]}, "conductivity_mass_in_electron_masses": {"300 K": [5.2, 5.2, 5.3, 6.0], "600 K": [7.6, 7.6, 7.7, 8.3], "900 K": [11, 11, 11, 11]}, "seebeck_mass_in_electron_masses": {"300 K": [6.7, 6.7, 6.7, 6.4], "600 K": [5.3, 5.3, 5.2, 4.9], "900 K": [4.3, 4.3, 4.2, 4.0]}, "highest_power_factor_over_relaxation_time_1e10_W_per_m_K2_s": {"300 K": 11, "600 K": 14, "900 K": 13}, "doping_at_that_power_factor_per_cm3": {"300 K": 8e+20, "600 K": 1e+21, "900 K": 1e+21}, "seebeck_coefficient_at_that_power_factor_microvolt_per_K": {"300 K": 176, "600 K": 202, "900 K": 226}, "gap_of_these_bands_eV": 3.38}, "structure": {"cell": {"a": 14.308, "b": 4.903, "c": 8.886, "beta": 101.24}, "sites": [["Hg", "4c", 0.25, 0.25, 0], ["Pd", "4a", 0, 0, 0], ["P", "8f", 0.1011, 0.3649, 0.2761], ["O", "4e", 0, 0.5208, 0.25], ["O", "8f", 0.1047, 0.2212, 0.1247], ["O", "8f", 0.1069, 0.178, 0.4143], ["O", "8f", 0.1782, 0.4181, 0.7976]], "relaxed_in": "r²SCAN", "starting_structure": "a calculated one from the Materials Project"}, "ground_state": {"method": "r²SCAN", "program": "dft", "energy_above_hull_meV_per_atom": 0, "magnetic_order": "none"}, "notes_on_the_results": {"notes": ["The holes are so heavy that they may hop rather than move in bands, which the calculation assumes.", "The bands are r²SCAN's, corrected by a fit to HSE06's own levels at 37 k-points. Near the edges the fit misses a point that is left out of it by about 3 meV, on average.", "The bands have a gap of 3.38 eV, against a gap of 1.69 eV in r²SCAN with spin–orbit coupling.", "Within 0.3 eV of their top, the valence bands have maxima at Γ (one valley), at the zone-boundary point k = (0.5, 0.5, 0) (one valley, 0.03 eV lower), at the zone-boundary point k = (0.5, 0.5, 0) (one valley, 0.12 eV lower) and at Γ (one valley, 0.20 eV lower). Here k is in the reciprocal axes of the conventional cell. Valleys with a barrier of under 15 meV between them count as one. Where two bands cross, the interpolation can make the crossing look like a valley.", "The sums count the calculated bands' states within 1.2 eV of the band edges, with BoltzTraP2's limit on the Fermi function's argument (fd._FD_XMAX) set to 60. For the second set, our script finds the mean squared velocity at each energy in bins of 0.005 meV, on up to eight randomly shifted k-meshes.", "BoltzTraP2 interpolated the bands from 1,924 k-points that symmetry leaves distinct, and misses further points near the edges by about 1 meV. The crystal's lattice planes lie up to 8.7 Å apart, so each k-point near a band edge was put on a line of 16 across the zone, at right angles to those planes. As a check, the sums were repeated with lines of half as many, and with a Fourier series that is smoother from one line to the next, each time with other random shifts. That changes the given tables of Seebeck coefficients and conductivities by 5% or less, with a coefficient's size taken as at least 86 μV/K and at most 500. Any that it changes by over 5%, or doesn't give, is null, as is an axis's coefficient wherever its conductivity is. So is any mass or power factor that rests on one, or itself changes by over 10%, or whose best doping isn't settled.", "The values without an axis are for grains of all orientations side by side. In so low a symmetry the axes are the conductivity's principal ones, which are found anew at each doping and temperature. It can conduct under 5% as well along the third as it does at best, so the coefficient there is of little use.", "The highest power factor is sought among the dopings of 10¹⁷ to 10²¹ per cm³ that give the coefficient the carriers' own sign, and leave the Fermi level within 0.5 eV of the gap. At 600 and 900 K it is still rising at one of those limits."]}, "run_times": {"this_property": ["r²SCAN+SOC single point with band energies, 5 runs (22 atoms, 36 k-points): from 15 s (bands at 7 k-points) to 92 s (bands at 85 k-points) on 16 vCPUs, summing to 3.7 min.", "Gaussian-process model of a hybrid's correction to the bands, 3 runs: 2 s each on 4 vCPUs (AMD EPYC), summing to 6 s.", "HSE06+SOC single point with band energies, 4 runs (22 atoms, 16 k-points, light settings): from 55 s to 2.0 min (both of those: bands at 9 k-points) on 32 vCPUs, summing to 6.0 min.", "r²SCAN+SOC single point with band energies, 20 runs (22 atoms, 36 k-points): from 55 s to 6.8 min (both of those: bands at 87 k-points) on 16 vCPUs (Intel Xeon), summing to 43 min.", "BoltzTraP2, band interpolation and Boltzmann transport, 3 runs (22 atoms, 11 bands): from 22 s (972 irreducible k-points) to 42 s (1,924 irreducible k-points) on 4 vCPUs (AMD EPYC), summing to 92 s.", "BoltzTraP2, band interpolation and search for valleys (22 atoms, 11 bands, 184 irreducible k-points): 3 s on 4 vCPUs (AMD EPYC).", "Together these used 16 vCPU-hours."]}}